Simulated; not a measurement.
{"property": "core-level binding energies and their shifts (XPS)", "surface": "bare CoSi₂(111), ending in a Si–Co–Si trilayer", "species": "Br (bromine atom), adsorbed whole. It is bonded to 1 Co and 1 Si of the surface.", "structure_from": "r²SCAN+rVV10 in our DFT code relaxed it, after a search with a learned potential. It's the lowest structure found in which the adsorbate stays whole, and its reactions, which may lead lower, weren't searched for. In that functional it lies at -3.06 eV from the clean slab and the free adsorbate.", "series": ["Core levels after adsorption of single atoms on bare CoSi₂(111), ending in a Si–Co–Si trilayer, changing the element", "Core levels after adsorption of Br on bare silicides and aluminides, changing the compound"], "slab": "The slab was cut from the bulk crystal, with 3 Si–Co–Si trilayers. The lowest is held at the bulk's places. Here its cell has 54 Si, 27 Co and Br in all, on 1.10 nm², which makes 0.91 of the added species per nm².", "definition": "A binding energy is the energy that takes one electron out of that atom's core shell, with the other electrons relaxed and the nuclei held, as in the main line of an X-ray photoelectron spectrum (XPS). It counts from the Fermi level. For a shift from a gas, the clean face's work function is added. A shift is this line less the other, so that a positive one is a higher binding energy. Its initial-state part is the change in the depth of the shell's Kohn–Sham level without a hole, and its final-state part is the rest, which is negative where the hole is better screened. Satellites, multiplets and vibrations are left out.", "method": "Plane-wave PAW DFT in VASP 6.6.1, in r²SCAN, RPBE and PBEsol, all on that one structure, with a cutoff of 450 eV, real-space projectors, Gaussian smearing of 0.15 eV, a shifted 3×3 mesh, and the Coulomb kernel cut off across the vacuum. The PAW files are Si_GW, Co and Br_GW. Each energy is the difference of two self-consistent total energies, with and without the hole (ΔSCF). The hole is spherical and has no spin, and the rest of the core is frozen. The runs have no spin. The electron goes to the Fermi level. Our own classical correction, for a charge and its mirror image with the calculated dipole, takes out the repulsion of the hole's periodic images. Charges are Bader's, from critic2, and count the hole's own. They're only a rough guide to a shift, since a hole makes its atom's basin swell, and the border between two atoms of one element moves easily. So a species' gain of Bader electrons overstates what the hole draws from the slab, most of all where its atom is bonded to the surface. A bond here is a distance within about 0.4 Å of the sum of two covalent radii.", "scale": "The calculation gives only differences, so each functional is made to match one measured line of each element, which no shift depends on: Br 3d5/2 at 77.36 eV in HBr gas (as given by Beach, 1985); Co 2p3/2 at 778.06 eV from the Fermi level in CoTe₂ (as given by Shelke et al., 2025); Si 2p3/2 at 107.1 eV in SiH4 gas (our estimate from the 107.3 eV that Ozaki et al., 2016 give for Si 2p, which we take for the doublet's centre).", "known_errors": "Our lab check was on faces of metals, clean and with atoms or small molecules. r²SCAN missed 19 measured shifts of the substrate's own top atoms by 0.07 eV on average, or 20% of their mean size (RPBE by 0.06 eV and PBEsol by 0.06 eV), and by 0.1 at most, and had the right sign in 15 of the 15 of 0.2 eV or more. It missed 34 binding energies by 0.20 eV on average, or 0.05% (RPBE by 0.26 eV and PBEsol by 0.27 eV), and by 0.7 at most. In a change of those from one species or surface to another it missed by 0.29 eV, or 23% of the changes' mean size. That met our own marks. It had no case like this one, with such a species on this sort of substrate, so these values' errors may be larger. The scale of Co is set in a metallic crystal, and carries over to other materials less well. On such scales r²SCAN's binding energies of gases were off from measurements by -0.1 to +0.1 eV for Sn, -1.2 to -0.3 eV for Ti, -1.1 to -0.3 eV for Cr, +0.3 to +0.4 eV for Fe and +0.2 to +0.9 eV for Co (at most 0.3%), and no other element was tested. A distance between such a line and another element's has that error too, and shifts between like compounds should be surer. On the molecules by which we chose the PAW files, r²SCAN's shifts differed on average from those of all-electron PySCF, whose whole core relaxes, by 0.08 eV for Br (3%; 4 molecules; 0.01 eV in the final-state part alone), 0.04 eV for Co (5%; 2 molecules; 0.17 eV in the final-state part alone) and 0.18 eV for Si (7%; 6 molecules; 0.11 eV in the final-state part alone). In tests on Al, Cu or Ru, a line moved by 0.02 eV on average and 0.07 at most with the holes twice as far apart, at the same coverage (6 holes, in PBEsol); by 0.01 eV on average and 0.02 at most with a finer k-mesh (6 holes, in PBEsol); by 0.04 eV on average and 0.14 at most with a cutoff of 600 eV and exact projectors (6 holes, in r²SCAN). At the top of a tall species the holes' distance moved one by 0.11 eV. No thicker slab of a metal was tested. No shift of a surface species from a free molecule was checked against measurements, and such a one also has the error of the face's vacuum level. The lines are for this coverage, and include the field of the species in the other cells. In three PBEsol tests outside metals, a quarter of the coverage moved a line by 0.14 to 0.37 eV, or 14 to 27% of the species' change to the vacuum level. A line also depends on its structure: bonds 0.02 Å shorter moved one molecule's Hf 4f by 0.22 eV.", "substrate": {"about": "Its own lines are of a hole in a supercell of 81 atoms of the bulk crystal, at the slab's calculated lattice. The scales' crystals have lattices of their own, so even a pure metal's line can differ a little from the one that sets its scale.", "binding_energy_eV": {"Co 2p3/2": {"r²SCAN": 778.54, "RPBE": 778.61, "PBEsol": 778.59}, "Si 2p3/2": {"r²SCAN": 99.39, "RPBE": 99.5, "PBEsol": 99.58}}, "clean_face's_work_function_eV": {"r²SCAN": 5.29, "RPBE": 5.06, "PBEsol": 5.2}, "work_function_with_the_species_in_r²SCAN_eV": 5.14}, "lines": [{"line": "Br 3d5/2", "atom": "Br1", "which_is": "Br, bonded to Si and Co of the surface", "atoms_like_it_with_itself": 1, "bond_lengths_ang": {"surface Si": [2.35], "surface Co": [2.51]}, "height_over_the_clean_face's_outermost_heavy_atom_ang": 1.8, "binding_energy_eV": {"r²SCAN": 68.97, "RPBE": 69.05, "PBEsol": 69.07}, "shifts": [{"from": "free HBr's Br bonded to H", "eV": {"r²SCAN": -3.1, "RPBE": -3.25, "PBEsol": -3.09}, "initial-state_part_in_r²SCAN_eV": 0.85, "final-state_part_in_r²SCAN_eV": -3.95}], "in_r²SCAN": {"bader_charge_without_and_with_the_hole_e": [-0.53, -0.02], "species'_gain_of_bader_electrons_with_the_hole": 0.49, "correction_for_the_hole's_images_already_included_eV": -0.01}}, {"line": "Co 2p3/2", "atom": "Co2", "which_is": "surface Co bonded to 7 Si, and to Br of the species", "atoms_like_it_with_itself": 1, "bond_lengths_ang": {"Si": "2.30 to 2.38", "species Br": [2.51]}, "height_over_the_clean_face's_outermost_heavy_atom_ang": -0.5, "binding_energy_eV": {"r²SCAN": 778.22, "RPBE": 778.28, "PBEsol": 778.29}, "shifts": [{"from": "the substrate's own line", "eV": {"r²SCAN": -0.32, "RPBE": -0.33, "PBEsol": -0.3}, "initial-state_part_in_r²SCAN_eV": -0.13, "final-state_part_in_r²SCAN_eV": -0.19}], "in_r²SCAN": {"bader_charge_without_and_with_the_hole_e": [-0.79, -0.55], "correction_for_the_hole's_images_already_included_eV": 0.0}}, {"line": "Si 2p3/2", "atom": "Si3", "which_is": "surface Si bonded to 3 Co and 3 Si, and to Br of the species", "atoms_like_it_with_itself": 1, "bond_lengths_ang": {"Co": [2.22, 2.22, 2.33], "Si": [2.55, 2.59, 2.59], "species Br": [2.35]}, "height_over_the_clean_face's_outermost_heavy_atom_ang": -0.1, "binding_energy_eV": {"r²SCAN": 99.4, "RPBE": 99.47, "PBEsol": 99.58}, "shifts": [{"from": "the substrate's own line", "eV": {"r²SCAN": 0.01, "RPBE": -0.03, "PBEsol": 0.0}, "initial-state_part_in_r²SCAN_eV": 0.16, "final-state_part_in_r²SCAN_eV": -0.15}], "in_r²SCAN": {"bader_charge_without_and_with_the_hole_e": [0.82, -0.15], "correction_for_the_hole's_images_already_included_eV": 0.0}}], "agreement_of_the_functionals": {"shifts_whose_sign_they_agree_on": 2, "shifts_whose_sign_they_disagree_on": 0, "other_shifts_within_0.1_eV_of_zero_in_one_or_more": 1, "their_mean_span": "0.07 eV, or 6% of the shifts' mean size"}, "clean_face's_top_atoms'_binding_energies_in_r²SCAN_eV": ["Si bonded to 3 Co and 3 Si, 0.0 Å deep: 98.54", "Co bonded to 7 Si, 0.7 Å deep: 778.24", "Si bonded to 4 Co and 3 Si, 1.4 Å deep: 99.23", "Si bonded to 4 Co, 2.9 Å deep: 99.33"], "structure": {"about": "In Å, with z along the outward normal. The atoms with lines are numbered, and the rest of the species and the slab's nearest atoms follow.", "cell_ang": [[11.259, 0.0, 0.0], [-5.629, 9.75, 0.0], [0.0, 0.0, 20.0]], "atoms": ["Br1 0.00 0.00 0.00", "Co2 -0.80 0.46 -2.33", "Si3 1.18 -0.68 -1.91", "Co 2.99 0.44 -2.58", "Co 1.11 -2.80 -2.58", "Si -2.75 -0.67 -1.86", "Si -0.79 2.72 -1.86", "Si -2.64 1.53 -3.27", "Si -0.78 -1.70 -3.27", "Si 1.09 1.53 -3.27", "Si -0.79 0.45 -4.72", "Si 3.03 -1.75 -3.31"]}, "run_times": ["the ground state of a slab in VASP, in PBEsol and then RPBE and then r²SCAN (82 atoms): 930 s on 16 vCPUs (Intel Xeon).", "a core hole of a slab in VASP, in PBEsol and then RPBE and then r²SCAN, 3 runs (82 atoms): 1,114 to 1,694 s each on 16 vCPUs (AMD EPYC, Intel Xeon)."]}